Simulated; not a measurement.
{"formula": "CsNp2S5", "space_group": "Immm", "property": "band gap", "method": {"name": "HSE06, without phonons or spin–orbit coupling", "program": "dft", "known_error": "We have no test on such magnets, and in our tests on four magnetic dioxides of actinides HSE06 missed the measured gap by 0.3 eV on average."}, "notes": ["The least direct gap is taken within one spin.", "HSE06 with spin–orbit coupling isn't set up here for magnets.", "Spin–orbit coupling, which is left out, splits a partly filled f shell, and may change this gap markedly.", "Coordinates of k are in the reciprocal axes of the conventional cell.", "The remaining notes are on the crystal's structure and ground state.", "A partly filled 5f shell has several states in r²SCAN, and a calculation can end in one that is up to 0.1 eV per atom above the lowest, with another gap and another ranking of the magnetic orders.", "The ground state's moments on neptunium are the spins alone, without the orbital moments that spin–orbit coupling brings. The real moments on neptunium, and their order, may be quite different, or they may vanish.", "r²SCAN puts the filled 5f levels of neptunium too high and the empty ones too low, which can close a gap, and then makes its magnetic order unreliable.", "r²SCAN+rVV10 can give a metal moments that are too large, or that the real one lacks, and can choose the wrong order."], "caution": "Some of these results are doubtful; see the notes after them.", "structure": {"cell": {"a": 4.183, "b": 6.887, "c": 14.185}, "sites": [["Cs", "2a", 0, 0, 0], ["Np", "4j", 0.5, 0, 0.3143], ["S", "2d", 0.5, 0, 0.5], ["S", "8l", 0, 0.2471, 0.34]], "relaxed_in": "r²SCAN+rVV10", "starting_structure": "a calculated one from the Alexandria database"}, "values": {"band_gap_eV": 0.26, "gap_type": "indirect, but nearly direct", "valence_top_at": "Γ", "conduction_bottom_at": "zone-boundary point k = (0, 0, 1)", "least_direct_gap_eV": 0.27, "least_direct_gap_at": "zone-boundary point k = (0, 0, 1)", "band_gap_with_spin_orbit_eV": null}, "ground_state": {"method": "r²SCAN+rVV10", "program": "dft", "energy_above_hull_meV_per_atom": 57, "band_gap_eV": 0.0, "band_gap_with_spin_orbit_eV": 0.0, "magnetic_order": "ferromagnetic", "kind_of_order_is_decided_in_this_method": false}, "notes_on_the_results": {"notes": ["Both edges belong to the majority spin.", "HSE06's state is the lower of two that were found with the d or f orbitals filled differently, by 33 meV per atom.", "The remaining notes are on the crystal's structure and ground state.", "The ground state's bands, in r²SCAN+rVV10, touch or overlap only slightly, and that functional can close a real gap."]}, "run_times": {"this_property": ["HSE06 single point with band energies, 3 runs (8 atoms, 80 k-points, spin-polarised): from 31 min (bands at 10 k-points) to 53 min (bands at 7 k-points) on 16 vCPUs (Intel Xeon), summing to 2.2 h.", "PBEsol+U single point, 2 runs (8 atoms, 15 k-points, spin-polarised): 10 to 12 s each on 4 vCPUs (Intel Xeon).", "PBEsol+U search for the lowest filling of the orbitals (8 atoms, 15 k-points, spin-polarised, light settings): 85 s on 4 vCPUs (Intel Xeon).", "Together these used 35 vCPU-hours."]}}